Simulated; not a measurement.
{"formula": "ZnAl2O4", "space_group": "Fd-3m", "property": "point defect", "of": {"defect": "F on O's site"}, "method": {"name": "r²SCAN supercell at one k-point, searched from several starting structures in PBEsol, corrected for its size, and set against HSE06's band edges, with the energies of the states that are stable or nearly so from a larger supercell of 182 atoms", "program": "VASP 6.6.1, with our DFT code for the band edges and the permittivity, and pydefect 0.10.1 for the correction", "known_error": "Twenty donors' levels were 0.15 eV from measured ones on average, but the seven deeper than 0.1 eV were 0.4 off and the worst 1.4; formation energies were 0.5 eV off for Schottky and Frenkel pairs, nearly all in halides, and a like calculation of neutral oxygen vacancies was 0.8 eV off; those tests had no larger supercell."}, "notes": ["Charges from +1 to −1 were calculated, in a supercell of 84 atoms whose images lie 9.9 Å apart. There, at one mean-value k-point, away from Γ, VASP relaxed twelve defect structures with PBEsol, and then, with r²SCAN, the best at each charge that the defect held. A relaxation stops, often at its first step in the second functional, once it is predicted to gain under 4 meV more in the first or 8 meV in the second, and that gain is counted. One that runs out of steps may have up to 50 meV left. The size correction (after Kumagai and Oba) uses a static permittivity of 8.6.", "The remaining notes are on the crystal's structure and ground state.", "The gap in r²SCAN is typically 20 to 30% too narrow, by our tests."], "caution": "Some of these results are doubtful; see the notes after them.", "values": {"host_band_gap_eV": 5.99, "stable_charges": [1, 0], "further_charges_may_be_stable": true, "transition_levels": [{"charges": "+1/0", "above_valence_band_eV": null, "below_conduction_band_eV": null}], "formation_energy_with_fermi_level_at_valence_band_top_eV": {"+1": -2.73, "0": null, "-1": 9.98}, "formation_energy_with_fermi_level_in_mid_gap_eV": 0.26, "growth_for_these_energies": {"favours_the_defect": "most", "chemical_potentials_from_elements_at_0_K_eV": {"F": -4.27, "O": -3.73}, "in_equilibrium_with": ["elemental Zn", "solid Al₂O₃ from the Materials Project", "solid AlF₃ from the Materials Project"]}, "unpaired_electrons": {"+1": 0, "0": 1}}, "structure": {"origin_choice": 2, "cell": {"a": 8.079}, "sites": [["Zn", "8a", 0.125, 0.125, 0.125], ["Al", "16d", 0.5, 0.5, 0.5], ["O", "32e", 0.2641, 0.2641, 0.2641]], "relaxed_in": "r²SCAN", "starting_structure": "a measured one from the Crystallography Open Database"}, "ground_state": {"method": "r²SCAN", "program": "our DFT code", "energy_above_hull_meV_per_atom": 0, "magnetic_order": "none"}, "notes_on_the_results": {"notes": ["Aligned by the mean electrostatic potential, HSE06's valence-band top lies 0.95 eV below r²SCAN's, and its conduction-band bottom 0.25 eV above r²SCAN's, whose gap is 4.79 eV with the supercell's settings. Unless it is said below, a deep level stays put while those edges move, so its depth changes by that edge's shift.", "With r²SCAN, VASP also relaxed the states that are stable or nearly so in a larger supercell, of 182 atoms whose images lie 12.8 Å apart, and corrected them likewise. That changed their energies by −0.01 eV at +1 and −0.01 eV at 0 with the electron trapped. The results include those changes, while the structures, the relaxation that follows a capture and any other state's energy are the first cell's. Counting from the valence-band top, the first cell alone gave (+1/0) at 5.76 eV. Not all of that is settled.", "It isn't known whether the defect can turn negative.", "At a charge of +1, it has 3 Al at 2.05 to 2.08 Å and 1 Zn at 2.14 Å, where O had 3 Al at 1.91 Å and 1 Zn at 1.95 Å. At a charge of 0 the defect has the localised electron. 35% of its orbital is on one Zn, with 23% in all on three O and 7% on one F nearby. The Zn's 3 bonds to O, of 1.89 Å, lengthen by 0.09 Å, and its bond to F, of 2.14 Å, lengthens by 0.08 Å.", "The following capture's numbers are only for information, and aren't settled, since the energy of one of its two charges isn't. At a charge of 0 the defect can capture a hole from the valence-band top, which frees 5.76 eV. The atoms then move, by 1.8 amu^½ Å in mass-weighted distance, and give 1.05 eV to phonons, so the emission peaks at 4.72 eV. Of that relaxation, 0.39 eV is the correction for the cell's size, mostly for the ions' polarisation beyond it. The motion and its forces are only those within the cell. By the forces that set off that motion, the phonons' mean energy is 74 meV, and so the Huang–Rhys factor is 14. That makes the band 0.65 eV wide at half its height in the cold, and 0.69 eV at 300 K. The two states' parabolas cross 5.3 eV up, which is the classical barrier to capture without light. Any error in HSE06's gap passes into these energies.", "At a charge of −1 the extra electrons spread widely from each of the search's usual starting structures that settled in PBEsol, whose conduction band lies too low. So four distorted starting structures were relaxed again at a k-point where that band lies 0.92 eV higher. The lowest structure that kept those electrons localised was relaxed in r²SCAN at the usual k-point, and kept them there too.", "At a charge of 0 the electron is loosely trapped. In our tests such ones came out up to 1.1 eV deeper than in HSE06, so that charge's energy and levels aren't settled.", "These numbers aren't settled, and are only for information. With the Fermi level at the valence-band top, the formation energy came out at 3.03 eV at a charge of 0. A localised carrier's energy is from an orbital of the distorted cell without it, and moves with its band edge from r²SCAN to HSE06. Counted from the valence-band top, the runs put the level (+1/0) at 5.76 eV.", "F₂ and O₂ are taken as no richer than at 1000 K and 1 bar, and all else is at 0 K. With the Fermi level less than 2.73 eV above the valence-band top its energy is below zero, so it would form until it had pushed the Fermi level back.", "Only the nearest neighbours are listed, so longer bonds may be left out. HSE06 often makes so wide a gap too narrow, by a few tenths of an eV or, in the widest, by over 2 eV, so levels may lie further from one edge or both than is given, and one just inside the true gap may be missed. The edges' error also passes into the formation energies of charged states, and of those with a shallow or localised carrier."]}, "run_times": {"this_property": ["Our DFT code, r²SCAN single point (14 atoms, 4×4×4 k-mesh): 7 s on 4 vCPUs (Intel Xeon Platinum 8488C).", "Our DFT code, HSE06 single point (14 atoms, 4×4×4 k-mesh): 12 s on 16 vCPUs (AMD EPYC).", "Our DFT code, r²SCAN single point with band energies (14 atoms, 5×5×5 k-mesh, bands at 4 k-points): 7 s on 4 vCPUs (AMD EPYC).", "Our DFT code, r²SCAN DFPT Γ-point phonons, permittivity and Born charges with their ground state (14 atoms, 4×4×4 k-mesh, further k-points of its own for the field's response): 27 s on 4 vCPUs (Intel Xeon 6975P-C).", "pydefect, finite-size charge corrections, 17 runs: 2 to 3 s each on 4 vCPUs, summing to 37 s.", "Its runs, timed or not, include those on the perfect crystal, and any on an element, but not those behind its hull of competing phases."]}}